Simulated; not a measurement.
{"formula": "Sr3GeTe4", "space_group": "Pmn2_1", "property": "spin–orbit splittings at the band edges", "method": {"name": "r²SCAN with spin–orbit coupling", "program": "dft", "known_error": "In our tests on 11 semiconductors with no atom heavier than tellurium, r²SCAN's split-off energies were typically 5% under the measured ones (in Carrier and Wei, arXiv:cond-mat/0403409), while its gaps are usually too narrow, and its spin splittings have had only one test against measurement (Sakano et al., arXiv:1205.3005)."}, "notes": ["The bands, and so the gap, were made self-consistent with spin–orbit coupling, with no atom moved.", "Coordinates of k are in the reciprocal axes of the conventional cell.", "The remaining notes are on the crystal's structure and ground state.", "The gap in r²SCAN+rVV10 is typically 20 to 30% too narrow, by our tests.", "With spin–orbit coupling a gap in r²SCAN+rVV10 is usually too narrow, so it needn't be nearer the real one than the gap without."], "structure": {"cell": {"a": 13.083, "b": 6.605, "c": 6.606}, "sites": [["Sr", "2a", 0, 0.2464, 0], ["Sr", "4b", 0.25, 0.2482, 0.4972], ["Ge", "2a", 0, 0.7878, 0.5395], ["Te", "2a", 0, 0.2075, 0.5031], ["Te", "2a", 0, 0.7496, 0.9589], ["Te", "4b", 0.2405, 0.7488, 0.498]], "relaxed_in": "r²SCAN+rVV10", "starting_structure": "a calculated one from the Alexandria database"}, "values": {"r²SCAN_gap_without_the_coupling_eV": 1.87, "r²SCAN_gap_with_the_coupling_eV": 1.67, "valence_top_at": "near k = (0.29, 0, 0)", "conduction_bottom_at": "near k = (0, 0.5, 0.49)", "valence_spin_splitting_meV": 120, "conduction_spin_splitting_meV": 0}, "ground_state": {"method": "r²SCAN+rVV10", "program": "dft", "energy_above_hull_meV_per_atom": 57, "magnetic_order": "none"}, "notes_on_the_results": {"notes": ["Without the coupling, neither edge is a threefold level that lies clear of the other bands, so no split-off energy is given.", "Spins at the valence edge: the next level's spin isn't opposed to the edge's. The edge and the nearest level with an opposed spin lie 116 meV apart. The edge lies 0.100 Å⁻¹ from the zone-boundary point k = (0.5, 0, 0), where time reversal makes them meet, and 76 meV higher than the band there. The mean of the two branches is higher at the edge too, and without the coupling the edge already lies 0.08 Å⁻¹ from that point. So it has been moved by something besides the splitting, and no linear coefficient describes it. Close to that point the band's branches part by 2αk, with α of 1.40 eV Å along [1 0 0] and next to nothing across it, which doesn't count as the edge's.", "Spins at the conduction edge: the band's two branches lie within 1 meV of each other. The edge lies 0.010 Å⁻¹ from the zone-boundary point k = (0, 0.5, 0.5), where time reversal makes them meet, and 1.2 meV lower than the band there. That is more than the splitting, so the edge has been moved by something else, and no linear coefficient describes it."]}, "run_times": {"this_property": ["r²SCAN single point, 2 runs (16 atoms): 14 s (18 k-points) and 33 s (64 k-points) on 4 vCPUs (AMD EPYC).", "r²SCAN single point with band energies (16 atoms, 18 k-points, bands at 48 k-points): 23 s on 16 vCPUs (AMD EPYC).", "r²SCAN single point with band energies, 2 runs (16 atoms, 18 k-points): 22 s (bands at 7 k-points) and 35 s (bands at 16 k-points) on 4 vCPUs (AMD EPYC).", "r²SCAN+SOC single point with band energies (16 atoms, 18 k-points, with a search for the band edges over many further k-points): 2.8 min on 16 vCPUs (AMD EPYC).", "Together these used 58 vCPU-minutes."]}}